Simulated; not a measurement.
{"formula": "Li2PbGeTe4", "space_group": "Cm", "property": "spin–orbit splittings at the band edges", "method": {"name": "r²SCAN with spin–orbit coupling", "program": "dft", "known_error": "In our tests on 11 semiconductors with no atom heavier than tellurium, r²SCAN's split-off energies were typically 5% under the measured ones (in Carrier and Wei, arXiv:cond-mat/0403409), while its gaps are usually too narrow, and its spin splittings have had only one test against measurement (Sakano et al., arXiv:1205.3005)."}, "notes": ["The bands, and so the gap, were made self-consistent with spin–orbit coupling, with no atom moved.", "Coordinates of k are in the reciprocal axes of the conventional cell.", "The remaining notes are on the crystal's structure and ground state.", "The ground state's two gaps alone don't show whether spin–orbit coupling has inverted the bands.", "Without spin–orbit coupling, the gap in r²SCAN+rVV10 of a compound of Pb, Bi or Po can be far wider than the real one, as it is in PbTe and Bi₂Te₃."], "caution": "Some of these results are doubtful; see the notes after them.", "values": {"r²SCAN_gap_without_the_coupling_eV": 0.74, "r²SCAN_gap_with_the_coupling_eV": 0.66, "valence_top_at": "near k = (0.97, 0, −0.48)", "conduction_bottom_at": "near k = (0.01, 0.73, −0.5)", "valence_spin_splitting_meV": 13, "valence_spin_splitting_coefficient_α_eV_Å": 0.3, "conduction_spin_splitting_meV": 280, "conduction_spin_splitting_coefficient_α_eV_Å": 0.58}, "structure": {"cell": {"a": 8.682, "b": 10.469, "c": 6.817, "beta": 129.08}, "sites": [["Li", "4b", 0, 0.2491, 0], ["Pb", "2a", 0.0505, 0, 0.5623], ["Ge", "2a", 0.4969, 0, 0.4871], ["Te", "2a", 0.1301, 0, 0.0774], ["Te", "2a", 0.5227, 0, 0.8872], ["Te", "4b", 0.1683, 0.2955, 0.4997]], "relaxed_in": "r²SCAN+rVV10", "starting_structure": "a calculated one from the Alexandria database"}, "ground_state": {"method": "r²SCAN+rVV10", "program": "dft", "energy_above_hull_meV_per_atom": 36, "magnetic_order": "none"}, "notes_on_the_results": {"notes": ["In so narrow a gap the coupling may have inverted the bands, which this calculation doesn't check.", "Without the coupling, neither edge is a threefold level that lies clear of the other bands, so no split-off energy is given.", "Spins at the valence edge: the band's two branches lie 13 meV apart. The edge lies 0.022 Å⁻¹ from the zone-boundary point k = (1, 0, −0.5), where time reversal makes them meet, and 3.1 meV higher than the band there. Near that point they part by 2αk, with a linear coefficient α of 0.30 eV Å along [2 0 −1], 0.15 along [0 1 0], and next to nothing at right angles to both. The spins mix Rashba's pattern with Dresselhaus's. Their component along any one axis makes up at most 83% of their squared length, with each direction of k weighted by its splitting squared. Rashba's pattern makes up 81% of the spins' squared length, with the same weights.", "Spins at the conduction edge: the band's two branches lie 277 meV apart. The edge lies 0.159 Å⁻¹ from the zone-boundary point k = (1, 0, −0.5), where time reversal makes them meet, and 100 meV lower than the band there. Near that point they part by 2αk, with a linear coefficient α of 0.58 eV Å along [0 1 0], 0.45 along [1 0 −1], and next to nothing at right angles to both. The spins mix Rashba's pattern with Dresselhaus's. Their component along any one axis makes up at most 64% of their squared length, with each direction of k weighted by its splitting squared. Rashba's pattern makes up 63% of the spins' squared length, with the same weights."]}, "run_times": {"this_property": ["r²SCAN single point, 2 runs (8 atoms): 15 s (45 k-points) and 35 s (168 k-points) on 4 vCPUs (Intel Xeon).", "r²SCAN single point with band energies (8 atoms, 90 k-points, bands at 161 k-points): 25 s on 16 vCPUs (Intel Xeon).", "r²SCAN single point with band energies, 2 runs (8 atoms, 90 k-points): 12 s (bands at 16 k-points) and 13 s (bands at 15 k-points) on 4 vCPUs (AMD EPYC).", "r²SCAN+SOC single point with band energies (8 atoms, 60 k-points, with a search for the band edges over many further k-points): 51 s on 16 vCPUs (Intel Xeon).", "Together these used 25 vCPU-minutes."]}}